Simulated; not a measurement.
{"series": "Guests put into the same voids of amorphous Ta₃₆Si₁₄N₅₀, in which only the guest changes", "guest": "Li", "host": "amorphous Ta₃₆Si₁₄N₅₀", "what": "One extra Li atom, put in turn into each cell's roomiest void and the roomiest that lies 4.5 Å or more from that, and the lowest way that was found out of the place in which it comes to rest. That can be the site of a host atom, which it has pushed away. These are single hops, often uphill or with neighbours moving too, and not a path across the film.", "method": "Plane-wave PAW DFT in our DFT code, in neutral cells at the host's own lattice, with a Gaussian smearing of 0.1 eV and no vibrational terms. r²SCAN relaxed the atoms to about 0.025 eV/Å, and ran climbing-image elastic bands to 0.06, at the one k-point (¼, ¼, ¼) and without the program's default test that a top has only one unstable direction. Its energies are single points with a search for lower electronic states, on a shifted 2×2×2 mesh, with a smooth cutoff centred on 510 eV, and are extrapolated to no smearing. PBEsol and RPBE have the same structures, scaled to the host's volume in that functional, with no relaxation or search of their own, so a very low barrier can come out negative. They start from r²SCAN's state, or for a foreign guest from V to Ni afresh, with a moment on it.", "search": "The learned potential PET-MAD-S 1.6 let the guest fall, up to six times, to any lower state that it found within 2 Å or behind a barrier under 0.3 eV. It then pulled it in up to 16 directions until it rested in a well 2 Å or more away, and relaxed up to six of those paths. r²SCAN ran up to four of the lowest. From r²SCAN's start, another learned potential then made bands to up to 32 points around the guest, and r²SCAN ran up to three of the lowest. Where r²SCAN met a lower start, both searches proposed again from there, for up to six rounds in all. r²SCAN's lowest band from the last start that moves the guest 1.8 Å or more is given, with any that ends in a well preferred.", "definitions": "The solution energy is the cell's with the guest, less the host's and that of an atom of the guest's element. Where the host relaxed to a lower state once the guest was taken out, that state is the reference (host_settled_by_eV). The barrier is the path's top over its start, and the top over the element is the sum of those two. Any settling of the glass along the path counts in its top and end. Where the guest's resting place includes the chief moves of a still lower state, which the same cell reached once a guest was taken out in another run, that one is the reference (host_settled_in_another_run_by_eV). An element's reference is its crystal, relaxed in each functional: body-centred cubic Li. A rate is (kT/h) exp(−barrier/kT), with that prefactor assumed, for a guest that is already at the start. It ignores the hop back, and so is no rate of diffusion. Neighbours lie within 0.45 Å of the sum of the two covalent radii. Charges and volumes are Bader's, and are null where the program warned of unstable basins at or beside the guest, and for Be, whose charges proved erratic. Moments are Hirshfeld's, and in a host that is otherwise no magnet a small one on the cell alone may be an artefact. atoms_near lists those within 3.6 Å of the guest, by their x, y and z from it in Å. band is at the one k-point, and gives each image's distance of the guest from its start in Å, and its energy in eV. Of the other bands, an unfinished one was usually stopped as too high, so its top is no saddle, and one to no well ends under 0.05 eV below its top. band's_warnings are the program's own codes. estimated_change_at_a_relaxed_volume_eV comes from the pressures and the bulk modulus, and isn't included in any value.", "lab_check": "This missed its check. It rests on three loose measurements of Cu's activation energy, with a mark of 25% on average. The last probably includes the energy of solution, and our mean top over the element is 58% under it. We found no value that we could use for amorphous Ta–N, Ta–Si–N, Ti–Si–N, W–N or a carbide. In 32 scored cases in metallic glasses the same barrier was on average 53% off, and too low in all. So these single hops' barriers and rates shouldn't be taken for those of long-range diffusion. No solution energy was checked.", "known_errors": "Sites differ, so in nitrides and carbides a case's mean solution energy has a standard error of about 0.24 eV (34% of its typical size), and its mean barrier one of 0.23 eV (18%). In other hosts those are 0.16 eV (26%) and 0.18 eV (16%). A missed path leaves a barrier too high, and a missed site leaves a solution energy too high and usually its barrier too low. A settling of the glass that no run exposed counts as binding, and leaves a solution energy too low. The later rounds of the search lowered the first round's top by over 0.1 eV in 161 of 791 voids. In 5% of hops the motion across the top is chiefly the host's, so the barrier of the guest's own step may differ. In 15 cases, a search twice as hard from another seed moved 90 solution energies by a mean of 0.24 eV (31% of their mean size): 22 down and 14 up by over 0.1 eV, and at worst by 2.0. It moved 88 barriers by a mean of 0.29 eV (22% of their mean size): 22 down and 24 up by over 0.1 eV, and at worst by 2.5. It moved those 15 cases' mean barriers by a mean of 0.16 eV (12% of their mean size). Going from the one k-point to the mesh moved 1309 barriers of voids and vacancies by a mean of 0.05 eV (5% of their mean size), and a 3×3×3 mesh then moved 16 voids' barriers by a mean of 0.02 eV (1% of their mean size). VASP's r²SCAN, on the same structures, differed from 23 barriers by a mean of 0.005 eV (0.5% of their mean size). The test of a top's order left 13 voids' barriers unchanged, 12 of them in metallic glasses. Three more, in trial cells of nitrides, gave no comparison, as the repeat found a lower start. No larger cell was tried.", "the_host": {"cells": "3 periodic cells with no surface, chosen from four or five for a low energy and no strong Bragg peak, though so small a cell can be partly ordered or demixed. Learned potentials quenched them from the melt (NEP89, under 1 GPa, at about 500 K/ps; PET-MAD-S 1.6 at about 200 K/ps), with springs to keep hot anions from pairing. The learned PET-MAD-S 1.6 annealed each briefly and kept whichever of 320 or more local disturbances, swaps of unlike atoms among them, lowered it, and r²SCAN relaxed it to about zero stress. Such a glass can still settle further, and a deposited film can be more porous, less pure or crystalline.", "atoms_in_a_cell": {"N": 56, "Si": 16, "Ta": 40}, "in_r²SCAN_without_spin": {"density_g_cm3": 10.23, "one_cell's_rough_bulk_modulus_GPa": 190, "states_at_the_Fermi_level_per_eV_and_atom": 0.2}}, "over_the_voids": {"solution_energy_eV": {"count": 6, "mean": {"r²SCAN": -1.11, "PBEsol": -1.23, "RPBE": -0.94}, "r²SCAN's_range": [-1.47, -0.61], "r²SCAN's_standard_error": 0.14, "methods'_agreement_beyond_0.05_eV": {"on_each_member's_sign": {"agree": 6, "disagree": 0}, "on_each_pair's_order": {"agree": 13, "disagree": 0, "too_close_to_tell": 2}}}, "barrier_eV": {"count": 6, "mean": {"r²SCAN": 1.56, "PBEsol": 1.49, "RPBE": 1.41}, "r²SCAN's_range": [1.18, 1.75], "r²SCAN's_standard_error": 0.09, "methods'_agreement_beyond_0.05_eV": {"on_each_member's_sign": {"agree": 6, "disagree": 0}, "on_each_pair's_order": {"agree": 12, "disagree": 1, "too_close_to_tell": 2}}}, "top_over_the_element_eV": {"count": 6, "mean": {"r²SCAN": 0.45, "PBEsol": 0.26, "RPBE": 0.48}, "r²SCAN's_range": [-0.08, 1.13], "r²SCAN's_standard_error": 0.17, "methods'_agreement_beyond_0.05_eV": {"on_each_member's_sign": {"agree": 4, "disagree": 2}, "on_each_pair's_order": {"agree": 14, "disagree": 0, "too_close_to_tell": 1}}}}, "voids": [{"cell": 1, "doubts": ["Some of these results are doubtful; see the notes after them."], "solution_energy_eV": {"r²SCAN": -1.47, "PBEsol": -1.55, "RPBE": -1.26}, "barrier_eV": {"r²SCAN": 1.75, "PBEsol": 1.73, "RPBE": 1.67}, "top_over_the_element_eV": {"r²SCAN": 0.28, "PBEsol": 0.18, "RPBE": 0.41}, "end_over_start_eV": {"r²SCAN": 0.75, "PBEsol": 0.82, "RPBE": 0.7}, "log10_of_the_hop's_rate_per_s": {"100 °C": {"r²SCAN": -10.8, "PBEsol": -10.5, "RPBE": -9.6, "spread": 1.2}, "400 °C": {"r²SCAN": 0.0, "PBEsol": 0.2, "RPBE": 0.7, "spread": 0.7}}, "host_settled_by_eV": {"r²SCAN": 0.54}, "in_r²SCAN": {"start's_distance_from_the_void_Å": 1.5, "at_the_start": {"neighbours": {"N": {"count": 3, "shortest_Å": 1.97, "mean_Å": 2.08}, "Si": {"count": 1, "shortest_Å": 2.64, "mean_Å": 2.64}, "Ta": {"count": 1, "shortest_Å": 2.76, "mean_Å": 2.76}}, "charge_e": 0.89, "volume_Å³": 3.4, "moment_μB": 0.0, "atoms_near": "N 0.35 -1.15 -1.56; N -0.82 -0.97 1.70; N -0.06 2.02 0.73; Si -2.35 -0.60 1.03; Ta 1.48 1.28 1.95; N 2.69 0.29 0.76; N -2.66 1.03 0.60; Si 1.34 -0.13 -2.60; Si 1.10 -2.57 -0.91; Si -1.70 2.39 1.05; N 0.82 -3.08 0.72; N -2.95 -1.36 -0.47; N -2.04 0.35 -2.58; Ta -1.80 -1.54 -2.53; N 2.75 0.72 -2.02; N 0.53 1.34 -3.23"}, "host_atoms_displaced_over_1_Å_at_the_start": {"N": 2}, "rise_in_the_cell's_pressure_on_insertion_GPa": 0.39, "estimated_change_at_a_relaxed_volume_eV": {"solution_energy": 0.01, "barrier": 0.0}, "at_the_top": {"neighbours": {"N": {"count": 4, "shortest_Å": 1.82, "mean_Å": 2.05}, "Si": {"count": 2, "shortest_Å": 2.23, "mean_Å": 2.32}, "Ta": {"count": 3, "shortest_Å": 2.5, "mean_Å": 2.91}}, "charge_e": 0.86, "volume_Å³": 2.8, "moment_μB": 0.0, "atoms_near": "N -0.07 1.63 -0.80; N 0.19 -1.76 0.62; N 0.18 0.97 1.93; Si -1.54 0.79 -1.41; N -2.28 -0.35 -0.27; Si -1.58 -1.76 0.45; Ta 1.62 -0.51 1.83; N -0.67 -0.23 -2.53; Ta 0.62 2.62 0.79; N 3.07 -1.20 0.42; Ta 1.91 -2.83 -0.12; Ta 1.03 -0.88 -3.26; N -1.85 -2.29 2.07"}, "moving_most_across_the_top": "the guest", "at_the_end": {"neighbours": {"N": {"count": 4, "shortest_Å": 1.97, "mean_Å": 2.05}, "Si": {"count": 2, "shortest_Å": 2.61, "mean_Å": 2.71}, "Ta": {"count": 5, "shortest_Å": 2.96, "mean_Å": 3.06}}, "charge_e": 0.88, "volume_Å³": 2.9, "moment_μB": 0.0}, "jump_Å": 5.19, "neighbours_left_behind": 5, "other_atoms_that_moved_over_1_Å": ["N 1.1", "N 1.1"], "band": [[0.0, 0.0], [1.0, 0.57], [2.1, 1.27], [3.1, 1.73], [4.1, 0.9], [5.1, 0.33], [5.2, 0.33], [5.3, 0.55], [5.2, 0.69], [5.2, 0.74], [5.2, 0.67]], "band's_warnings": ["neb_end_point"], "other_bands'_tops_eV": ["1.79 (to no well)", "1.79 (to no well)"], "moved_with_spin": false, "rise_in_the_cell's_pressure_from_start_to_top_GPa": 0.38}, "notes_on_the_results": {"doubts": ["The host settled by 0.5 eV around this guest, so its cell is no longer quite the one that other guests met."]}}, {"cell": 1, "doubts": ["Some of these results are doubtful; see the notes after them."], "solution_energy_eV": {"r²SCAN": -1.25, "PBEsol": -1.31, "RPBE": -1.0}, "barrier_eV": {"r²SCAN": 1.18, "PBEsol": 1.13, "RPBE": 1.06}, "top_over_the_element_eV": {"r²SCAN": -0.08, "PBEsol": -0.18, "RPBE": 0.06}, "end_over_start_eV": {"r²SCAN": 0.67, "PBEsol": 0.54, "RPBE": 0.58}, "log10_of_the_hop's_rate_per_s": {"100 °C": {"r²SCAN": -3.0, "PBEsol": -2.4, "RPBE": -1.4, "spread": 1.6}, "400 °C": {"r²SCAN": 4.3, "PBEsol": 4.7, "RPBE": 5.2, "spread": 0.9}}, "host_settled_by_eV": {"r²SCAN": 0.54}, "in_r²SCAN": {"start's_distance_from_the_void_Å": 0.6, "at_the_start": {"neighbours": {"N": {"count": 3, "shortest_Å": 1.94, "mean_Å": 2.03}, "Si": {"count": 1, "shortest_Å": 2.66, "mean_Å": 2.66}, "Ta": {"count": 5, "shortest_Å": 2.92, "mean_Å": 3.05}}, "charge_e": 0.88, "volume_Å³": 3.1, "moment_μB": 0.0, "atoms_near": "N 0.47 -0.24 -1.87; N -1.81 0.84 0.42; N 1.85 0.84 0.56; N 1.00 -1.79 1.53; Si 1.96 -0.38 1.75; Si 0.38 1.44 -2.43; Ta 2.54 0.32 -1.41; Ta -0.95 -1.66 -2.22; Ta -0.60 -1.09 2.77; N 0.07 -2.87 -1.06; N -0.31 2.69 -1.44; N -2.59 -0.95 -1.39; Ta -1.36 1.98 2.01; Ta 1.30 2.94 0.06; Si -3.28 0.03 -0.12; N 1.08 0.17 3.13; N -1.79 -2.41 1.68; N 2.88 -1.70 -0.98; Ta -2.26 2.51 -0.91"}, "host_atoms_displaced_over_1_Å_at_the_start": {"N": 2}, "rise_in_the_cell's_pressure_on_insertion_GPa": 0.23, "estimated_change_at_a_relaxed_volume_eV": {"solution_energy": 0.01, "barrier": 0.0}, "at_the_top": {"neighbours": {"N": {"count": 3, "shortest_Å": 1.81, "mean_Å": 1.94}, "Si": {"count": 2, "shortest_Å": 2.5, "mean_Å": 2.55}, "Ta": {"count": 5, "shortest_Å": 2.46, "mean_Å": 2.95}}, "charge_e": 0.86, "volume_Å³": 2.9, "moment_μB": 0.0, "atoms_near": "N -0.03 -0.47 1.75; N -0.81 1.07 -1.37; N 1.66 -0.79 -0.98; Ta 0.87 0.46 -2.26; Si -1.80 -0.41 1.68; Si -1.57 2.06 -0.10; Ta 1.80 -1.58 1.08; N -2.50 0.95 0.90; N -0.12 2.86 0.47; N 0.39 -3.01 0.11; N -0.71 -1.34 -2.64; Ta 0.71 -2.48 -1.72; Ta 1.22 0.89 2.77; N -2.42 -1.89 0.86; N 2.85 0.12 1.61; Ta -2.25 0.08 -2.55; N 2.31 1.76 -1.85"}, "moving_most_across_the_top": "the guest", "at_the_end": {"neighbours": {"N": {"count": 5, "shortest_Å": 2.12, "mean_Å": 2.21}, "Si": {"count": 1, "shortest_Å": 2.37, "mean_Å": 2.37}, "Ta": {"count": 5, "shortest_Å": 2.68, "mean_Å": 2.87}}, "charge_e": 0.87, "volume_Å³": 2.9, "moment_μB": 0.0}, "jump_Å": 3.92, "neighbours_left_behind": 8, "other_atoms_that_moved_over_1_Å": [], "band": [[0.0, 0.0], [0.6, 0.18], [1.4, 0.5], [2.0, 0.82], [2.7, 1.15], [3.1, 1.02], [3.5, 0.78], [3.9, 0.66]], "other_bands'_tops_eV": ["1.15", "1.15", "1.51 (unfinished)", "1.73 (unfinished)", "1.31 (unfinished)", "1.31 (unfinished)"], "moved_with_spin": false, "rise_in_the_cell's_pressure_from_start_to_top_GPa": 0.59}, "notes_on_the_results": {"doubts": ["The host settled by 0.5 eV around this guest, so its cell is no longer quite the one that other guests met."]}}, {"cell": 2, "solution_energy_eV": {"r²SCAN": -1.09, "PBEsol": -1.34, "RPBE": -0.96}, "barrier_eV": {"r²SCAN": 1.63, "PBEsol": 1.53, "RPBE": 1.44}, "top_over_the_element_eV": {"r²SCAN": 0.53, "PBEsol": 0.18, "RPBE": 0.49}, "end_over_start_eV": {"r²SCAN": 1.1, "PBEsol": 1.07, "RPBE": 1.01}, "log10_of_the_hop's_rate_per_s": {"100 °C": {"r²SCAN": -9.1, "PBEsol": -7.7, "RPBE": -6.6, "spread": 2.5}, "400 °C": {"r²SCAN": 1.0, "PBEsol": 1.7, "RPBE": 2.3, "spread": 1.3}}, "host_settled_in_another_run_by_eV": {"r²SCAN": 0.96}, "in_r²SCAN": {"start's_distance_from_the_void_Å": 0.5, "at_the_start": {"neighbours": {"N": {"count": 3, "shortest_Å": 1.94, "mean_Å": 2.08}, "Ta": {"count": 5, "shortest_Å": 2.88, "mean_Å": 3.1}}, "charge_e": 0.89, "volume_Å³": 3.3, "moment_μB": 0.0, "atoms_near": "N 0.76 -0.48 1.72; N -0.74 1.85 -0.69; N 1.92 0.75 -0.73; N -1.98 -1.24 0.99; Ta 2.34 0.85 1.45; Ta 0.64 1.46 -2.47; N -0.73 -2.21 -1.81; Si 1.02 -2.33 -1.50; Si -1.53 2.41 0.76; Ta -0.70 -1.81 2.38; Si 2.62 -0.65 -1.51; N -0.91 1.96 2.30; N -1.07 0.45 -2.98; Ta -2.59 1.15 -1.54; N -2.98 1.57 0.45; Ta -2.41 -2.35 -0.52; Ta 0.26 0.66 3.45; N 0.57 -3.15 1.55; N -2.94 -0.82 -1.89; Si -1.58 -1.19 -3.00"}, "host_atoms_displaced_over_1_Å_at_the_start": {"N": 1, "Ta": 1}, "rise_in_the_cell's_pressure_on_insertion_GPa": 0.49, "estimated_change_at_a_relaxed_volume_eV": {"solution_energy": -0.02, "barrier": 0.01}, "at_the_top": {"neighbours": {"N": {"count": 4, "shortest_Å": 1.92, "mean_Å": 2.16}, "Si": {"count": 1, "shortest_Å": 2.34, "mean_Å": 2.34}, "Ta": {"count": 4, "shortest_Å": 2.5, "mean_Å": 2.74}}, "charge_e": 0.85, "volume_Å³": 2.9, "moment_μB": 0.0, "atoms_near": "N 0.94 -0.90 -1.41; N 1.14 0.08 1.87; N -0.76 1.63 -1.31; N -1.82 0.38 1.33; Si -0.22 0.23 -2.31; Ta -0.91 2.17 0.85; Ta -0.54 -1.12 2.28; Ta 2.52 -1.15 0.66; N 0.97 2.63 0.54; N 0.91 -2.48 1.24; Si -1.85 -1.35 -1.91; Ta -0.55 -2.94 -0.27; N 3.13 0.77 -0.04; N -2.08 -2.29 1.27; Ta 2.82 0.20 -1.96"}, "moving_most_across_the_top": "the guest", "at_the_end": {"neighbours": {"N": {"count": 4, "shortest_Å": 1.92, "mean_Å": 2.01}, "Si": {"count": 1, "shortest_Å": 2.55, "mean_Å": 2.55}, "Ta": {"count": 7, "shortest_Å": 2.55, "mean_Å": 2.89}}, "charge_e": 0.85, "volume_Å³": 2.6, "moment_μB": 0.0}, "jump_Å": 3.91, "neighbours_left_behind": 7, "other_atoms_that_moved_over_1_Å": [], "band": [[0.0, 0.0], [0.2, 0.1], [0.6, 0.44], [1.4, 1.05], [1.9, 1.39], [2.5, 1.62], [2.9, 1.74], [3.2, 1.67], [3.6, 1.34], [3.9, 1.21]], "other_bands'_tops_eV": ["1.74", "2.15 (unfinished)", "2.43 (unfinished)", "2.46 (unfinished)"], "moved_with_spin": false, "rise_in_the_cell's_pressure_from_start_to_top_GPa": -0.13}}, {"cell": 2, "doubts": ["Some of these results are doubtful; see the notes after them."], "solution_energy_eV": {"r²SCAN": -0.82, "PBEsol": -0.97, "RPBE": -0.66}, "barrier_eV": {"r²SCAN": 1.48, "PBEsol": 1.44, "RPBE": 1.29}, "top_over_the_element_eV": {"r²SCAN": 0.66, "PBEsol": 0.46, "RPBE": 0.63}, "end_over_start_eV": {"r²SCAN": 1.29, "PBEsol": 1.38, "RPBE": 1.23}, "log10_of_the_hop's_rate_per_s": {"100 °C": {"r²SCAN": -7.1, "PBEsol": -6.5, "RPBE": -4.5, "spread": 2.6}, "400 °C": {"r²SCAN": 2.1, "PBEsol": 2.4, "RPBE": 3.5, "spread": 1.4}}, "host_settled_by_eV": {"r²SCAN": 0.68}, "in_r²SCAN": {"start's_distance_from_the_void_Å": 0.3, "at_the_start": {"neighbours": {"N": {"count": 5, "shortest_Å": 2.16, "mean_Å": 2.29}, "Si": {"count": 1, "shortest_Å": 2.76, "mean_Å": 2.76}, "Ta": {"count": 6, "shortest_Å": 2.76, "mean_Å": 2.98}}, "charge_e": null, "moment_μB": 0.0, "atoms_near": "N -1.11 -1.71 -0.72; N 1.27 -1.63 0.92; N 0.92 -0.68 -2.01; N 0.24 0.40 2.30; N -1.15 1.95 -0.64; N 1.51 2.04 0.67; Si -0.68 -1.20 -2.38; Ta 2.21 0.38 1.61; Ta -2.75 -0.85 -0.03; Ta 2.12 -1.84 -0.87; Ta -0.46 -2.87 0.81; N -2.11 -0.08 -2.23; Ta 0.85 2.71 -1.19; N -1.76 -1.78 1.91; Ta -1.75 0.13 2.69; Si -1.68 1.57 -2.25; Si -2.46 2.22 0.46; Si 3.18 0.54 -1.03; N -1.87 2.16 2.08; Ta 0.11 2.70 2.30"}, "host_atoms_displaced_over_1_Å_at_the_start": {}, "rise_in_the_cell's_pressure_on_insertion_GPa": 0.17, "estimated_change_at_a_relaxed_volume_eV": {"solution_energy": 0.0, "barrier": -0.02}, "at_the_top": {"neighbours": {"N": {"count": 4, "shortest_Å": 1.83, "mean_Å": 2.18}, "Si": {"count": 1, "shortest_Å": 2.56, "mean_Å": 2.56}, "Ta": {"count": 4, "shortest_Å": 2.51, "mean_Å": 2.67}}, "charge_e": 0.85, "volume_Å³": 2.9, "moment_μB": 0.0, "atoms_near": "N -0.32 -1.16 -1.38; N 0.23 1.60 1.31; N 0.98 1.43 -1.63; N -0.24 -1.86 1.56; Ta -0.43 2.40 -0.58; Ta 0.77 -0.24 2.40; Si 2.50 -0.37 0.41; Ta 0.85 -2.49 -0.12; Si -1.98 -1.45 -1.69; Ta -0.20 0.21 -2.98; N -2.51 1.82 -0.01; N -1.57 1.64 -2.39; N -1.09 0.10 3.14; N -2.52 -2.25 -0.24; N 3.18 1.28 0.51"}, "moving_most_across_the_top": "the guest", "at_the_end": {"neighbours": {"N": {"count": 3, "shortest_Å": 1.86, "mean_Å": 1.98}, "Si": {"count": 1, "shortest_Å": 2.22, "mean_Å": 2.22}, "Ta": {"count": 6, "shortest_Å": 2.49, "mean_Å": 2.85}}, "charge_e": 0.83, "volume_Å³": 2.5, "moment_μB": 0.0}, "jump_Å": 2.52, "neighbours_left_behind": 8, "other_atoms_that_moved_over_1_Å": ["Si 1.4"], "band": [[0.0, 0.0], [0.0, 0.32], [0.1, 0.58], [0.7, 1.05], [1.5, 1.48], [2.2, 1.33], [2.5, 1.28]], "other_bands'_tops_eV": ["1.48", "1.58", "1.58", "2.20", "2.06 (unfinished)"], "moved_with_spin": false, "rise_in_the_cell's_pressure_from_start_to_top_GPa": 0.71}, "notes_on_the_results": {"doubts": ["The host settled by 0.7 eV around this guest, so its cell is no longer quite the one that other guests met."]}}, {"cell": 3, "solution_energy_eV": {"r²SCAN": -0.61, "PBEsol": -0.76, "RPBE": -0.54}, "barrier_eV": {"r²SCAN": 1.74, "PBEsol": 1.74, "RPBE": 1.62}, "top_over_the_element_eV": {"r²SCAN": 1.13, "PBEsol": 0.98, "RPBE": 1.08}, "end_over_start_eV": {"r²SCAN": 1.46, "PBEsol": 1.42, "RPBE": 1.3}, "log10_of_the_hop's_rate_per_s": {"100 °C": {"r²SCAN": -10.7, "PBEsol": -10.6, "RPBE": -9.0, "spread": 1.7}, "400 °C": {"r²SCAN": 0.1, "PBEsol": 0.1, "RPBE": 1.0, "spread": 0.9}}, "in_r²SCAN": {"start's_distance_from_the_void_Å": 1.6, "at_the_start": {"neighbours": {"N": {"count": 4, "shortest_Å": 1.86, "mean_Å": 2.01}, "Ta": {"count": 7, "shortest_Å": 2.66, "mean_Å": 2.95}}, "charge_e": 0.86, "volume_Å³": 2.8, "moment_μB": 0.0, "atoms_near": "N -0.41 0.77 1.64; N 1.16 -1.12 -1.18; N -1.59 -0.15 -1.26; N 1.25 1.62 -0.70; Ta -0.46 -1.66 -2.03; Ta 1.40 1.99 1.34; Ta 2.68 0.23 -1.11; Ta -0.01 1.88 -2.28; Si 2.61 -0.32 1.43; Ta -2.60 1.42 -0.56; Ta 1.66 -2.61 0.12; Ta 0.56 -0.26 3.20; N -0.27 0.08 -3.28; N -1.23 2.96 -1.02"}, "host_atoms_displaced_over_1_Å_at_the_start": {"Ta": 1}, "rise_in_the_cell's_pressure_on_insertion_GPa": 0.69, "estimated_change_at_a_relaxed_volume_eV": {"solution_energy": -0.02, "barrier": -0.03}, "at_the_top": {"neighbours": {"N": {"count": 3, "shortest_Å": 1.72, "mean_Å": 1.85}, "Ta": {"count": 7, "shortest_Å": 2.34, "mean_Å": 2.82}}, "charge_e": 0.84, "volume_Å³": 2.5, "moment_μB": 0.0, "atoms_near": "N -1.22 0.10 -1.21; N 1.36 -1.07 -0.78; N -0.22 0.89 1.70; Ta 1.65 -0.95 1.37; N -0.23 -1.99 1.54; Ta 0.08 -1.01 -2.41; Ta -2.03 1.69 0.58; N -0.46 2.76 -0.29; Ta 0.86 2.43 1.24; N -2.65 -0.22 1.07; Ta -1.19 -0.74 2.61; N 2.48 1.07 1.21; Ta -2.57 -1.42 -0.62; N 0.97 0.83 -2.86; Ta 0.95 2.61 -1.73; Si 2.89 1.71 -0.39"}, "moving_most_across_the_top": "the guest", "at_the_end": {"neighbours": {"N": {"count": 5, "shortest_Å": 1.81, "mean_Å": 2.1}, "Si": {"count": 1, "shortest_Å": 2.79, "mean_Å": 2.79}, "Ta": {"count": 6, "shortest_Å": 2.53, "mean_Å": 2.74}}, "charge_e": 0.84, "volume_Å³": 2.5, "moment_μB": 0.0}, "jump_Å": 3.41, "neighbours_left_behind": 8, "other_atoms_that_moved_over_1_Å": [], "band": [[0.0, 0.0], [0.2, 0.1], [0.7, 0.5], [1.4, 1.26], [2.1, 1.32], [2.2, 1.5], [2.8, 1.77], [3.4, 1.47]], "other_bands'_tops_eV": ["1.77", "1.77", "1.77", "1.83", "1.33 (to no well)"], "moved_with_spin": false, "rise_in_the_cell's_pressure_from_start_to_top_GPa": 0.64}}, {"cell": 3, "doubts": ["Some of these results are doubtful; see the notes after them."], "solution_energy_eV": {"r²SCAN": -1.4, "PBEsol": -1.45, "RPBE": -1.21}, "barrier_eV": {"r²SCAN": 1.56, "PBEsol": 1.38, "RPBE": 1.42}, "top_over_the_element_eV": {"r²SCAN": 0.15, "PBEsol": -0.08, "RPBE": 0.21}, "end_over_start_eV": {"r²SCAN": 0.92, "PBEsol": 0.58, "RPBE": 0.8}, "log10_of_the_hop's_rate_per_s": {"100 °C": {"r²SCAN": -8.1, "PBEsol": -5.7, "RPBE": -6.3, "spread": 2.4}, "400 °C": {"r²SCAN": 1.5, "PBEsol": 2.8, "RPBE": 2.5, "spread": 1.3}}, "in_r²SCAN": {"start's_distance_from_the_void_Å": 2.1, "at_the_start": {"neighbours": {"N": {"count": 3, "shortest_Å": 1.85, "mean_Å": 1.97}, "Si": {"count": 2, "shortest_Å": 2.4, "mean_Å": 2.53}, "Ta": {"count": 4, "shortest_Å": 2.8, "mean_Å": 2.99}}, "charge_e": 0.86, "volume_Å³": 2.9, "moment_μB": 0.0, "atoms_near": "N -0.01 -0.87 -1.64; N 0.83 -1.16 1.37; N -1.65 0.25 1.26; Si -0.48 -0.57 2.29; Si 0.81 2.45 -0.62; Ta -0.11 1.15 -2.55; Ta -1.84 2.21 -0.36; Ta 1.75 -2.33 0.18; N 2.42 1.78 0.29; N -2.21 0.81 -1.92; Si -2.70 -1.11 0.92; N -1.76 -2.51 0.65; N -0.02 0.85 3.21; Ta -1.93 -1.24 -2.43; N 3.39 -0.94 0.70"}, "host_atoms_displaced_over_1_Å_at_the_start": {}, "rise_in_the_cell's_pressure_on_insertion_GPa": 0.58, "estimated_change_at_a_relaxed_volume_eV": {"solution_energy": -0.01, "barrier": 0.01}, "at_the_top": {"neighbours": {"N": {"count": 3, "shortest_Å": 1.86, "mean_Å": 1.96}, "Si": {"count": 2, "shortest_Å": 2.4, "mean_Å": 2.53}, "Ta": {"count": 4, "shortest_Å": 2.79, "mean_Å": 2.95}}, "charge_e": 0.86, "volume_Å³": 2.8, "moment_μB": 0.0, "cell's_moment_μB": 0.4, "atoms_near": "N -0.02 -0.90 -1.63; N 0.81 -1.10 1.41; N -1.60 0.35 1.23; Si -0.55 -0.57 2.27; Si 0.82 2.44 -0.64; Ta -0.12 1.11 -2.56; Ta 1.57 -2.33 0.15; Ta -1.80 2.15 -0.36; N 2.35 1.78 0.30; N -1.52 -2.54 0.54; N -2.20 0.82 -1.90; Si -3.08 -0.40 0.79; N -0.11 0.84 3.25; Ta -1.97 -1.25 -2.43; N 3.29 -0.93 0.70"}, "moving_most_across_the_top": "N, 3.0 Å from the guest", "at_the_end": {"neighbours": {"N": {"count": 3, "shortest_Å": 1.92, "mean_Å": 1.97}, "Si": {"count": 1, "shortest_Å": 2.58, "mean_Å": 2.58}, "Ta": {"count": 6, "shortest_Å": 2.63, "mean_Å": 2.88}}, "charge_e": 0.86, "volume_Å³": 2.9, "moment_μB": 0.0, "cell's_moment_μB": 0.5}, "jump_Å": 5.28, "neighbours_left_behind": 9, "other_atoms_that_moved_over_1_Å": ["N 1.3"], "band": [[0.0, 0.0], [0.1, 0.36], [0.1, 1.53], [0.1, 0.52], [0.1, 0.15], [0.8, 0.21], [2.0, 0.38], [3.1, 0.76], [4.1, 0.61], [5.1, 0.42], [5.3, 0.94]], "band's_warnings": ["neb_end_point"], "other_bands'_tops_eV": ["1.81", "2.32 (unfinished)", "2.37 (unfinished)", "3.02 (unfinished)"], "moved_with_spin": false, "rise_in_the_cell's_pressure_from_start_to_top_GPa": -0.45}, "notes_on_the_results": {"doubts": ["The motion across the top is chiefly that of other atoms, so the barrier of the hopping atom's own step may differ."]}}], "run_times": ["a search for paths on the learned potential PET-MAD-S 1.6 (113 atoms): 3,048 s on 16 vCPUs (AMD EPYC).", "r²SCAN relaxations and elastic bands in our DFT code, for a guest in a void, 12 runs (113 atoms): 825 to 3,961 s each on 16 vCPUs (AMD EPYC 9755, AMD EPYC 9R45, Intel Xeon, Intel Xeon 6975P-C).", "searches for saddles and their ends with a learned potential, and not DFT, 11 runs (113 atoms): 16 to 124 s each on one shared H100.", "r²SCAN relaxations and elastic bands in our DFT code, for a guest in a void, 10 runs (113 atoms): 32 to 104 s each on one H100.", "a search for paths on the learned potential PET-MAD-S 1.6, 5 runs (113 atoms): 1,088 to 2,303 s each on 4 vCPUs (AMD EPYC, Intel Xeon).", "searches for lower electronic states, and single points in r²SCAN, PBEsol and RPBE, in our DFT code, 7 runs (112 to 113 atoms): 39 to 218 s each on one H100.", "searches for lower electronic states, and single points in r²SCAN, PBEsol and RPBE, in our DFT code, 4 runs (112 to 113 atoms): 939 to 4,452 s each on 16 vCPUs (AMD EPYC 9755, Intel Xeon).", "r²SCAN relaxation of an element's crystal in our DFT code (1 atoms): 8 s on 8 vCPUs (AMD EPYC).", "PBEsol relaxation of an element's crystal in our DFT code (1 atoms): 7 s on 8 vCPUs (AMD EPYC).", "RPBE relaxation of an element's crystal in our DFT code (1 atoms): 6 s on 8 vCPUs (AMD EPYC).", "searches for lower electronic states, and single points in r²SCAN, PBEsol and RPBE, in our DFT code, 2 runs (112 atoms): 42 to 57 s each on one H200."]}